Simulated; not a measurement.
{"material": "amorphous Be₀.₈In₀.₂O₁.₁ on GaN", "family": "amorphous insulators on GaN and silicon carbide", "design": {"channel": "GaN", "host": "Be", "guest": "In", "share": 0.2, "nitrogen": 0}, "what": "one periodic stack of amorphous Be₀.₈In₀.₂O₁.₁ and GaN(0001), with two interfaces", "formula": "Be56Ga120In14H18N120O86", "method": "Quenched from the melt with the learned potential PET-MAD, and partly relaxed in r²SCAN with the channel's inner planes held. The barriers use this stack's line-up, HSE06 edges for the channel, and dielectric-dependent PBE0 edges for the vibrating glass. The channel is two mirrored halves, whose backs are capped with hydrogen and face each other across a gap.", "check_against_measurements": {"summary": "Barriers for holes were compared with 18 photoemission values from three groups, mostly of simple oxides on GaN. A change of insulator within one group's values was 0.63 eV off, against 1.03 eV for predicting no change, but among the metal oxides alone it was hardly better than predicting no change. Barriers for electrons failed the same check (1.6 eV off, no better than no change), and oxynitrides, the interface's own dipole and the other properties are unchecked.", "properties": {"barrier for holes": {"bar": "missed, with an error in a change of 0.63 eV, where 0.5 was allowed and predicting no change gives 1.03", "least_change_taken_as_resolved": "0.65 eV"}}, "failed": {"barrier for electrons": "an error in a change of 1.63 eV, against a bar of 0.50 and 1.60 for predicting no change"}}, "known_limit": "Against 12 measured cases on GaN and SiC, ten of this method's conduction edges were within about 0.8 eV, as often high as low. MgO's was about 3 eV too low, and that of an oxide of Al and Ti 1.5 eV too high. So a change in the barrier for electrons between insulators was no better than predicting none.", "caveats": ["By our own rule, a cell is partly crystallised if its cations' strongest Bragg peak is over half a perfect crystal's. Glassy ones have 0.15 to 0.4 of it, and some lie between.", "The hybrid's gaps of these glasses can miss those of real films by about 2 eV either way. Silica's is 9.9 eV against a measured 8.9 (Afanas'ev and Stesmans, 2000), and MgO's barriers on GaN are 2.3 eV for holes and 0.1 for electrons, against a measured 1.2 and 2.8 (Supardan and colleagues, 2019)."], "quench_ps": 14.7, "partly_crystallised": false, "strongest_bragg_peak_of_the_cations": 0.144, "barriers_ev": {"electrons": 0.59, "holes": 1.737}, "r2scan_gap_at_one_k_point_ev": 2.348, "largest_force_left_ev_angstrom": 0.089, "structure_from_learned_potential": {"lattice_angstrom": [[9.567, 5.524, 0.0], [-9.567, 5.524, 0.0], [0.0, 0.0, 45.391]], "sites_fractional": [["Ga", 0.9987, 0.5032, 0.6166], ["Ga", 0.1771, 0.827, 0.6201], ["Ga", 0.9928, 0.9895, 0.6198], ["Ga", 0.1636, 0.3252, 0.6185], ["Ga", 0.3341, 0.663, 0.6179], ["Ga", 0.3193, 0.1546, 0.6157], ["Ga", 0.4961, 0.4937, 0.6161], ["Ga", 0.6618, 0.8244, 0.6217], ["Ga", 0.4977, 0.0067, 0.6166], ["Ga", 0.6619, 0.3331, 0.6168], ["Ga", 0.832, 0.6635, 0.6192], ["Ga", 0.8291, 0.1675, 0.6196], ["N", 0.1691, 0.6613, 0.6028], ["N", 0.328, 0.9933, 0.6021], ["N", 0.1532, 0.1571, 0.6031], ["N", 0.3287, 0.4917, 0.6032], ["N", 0.5018, 0.8362, 0.6061], ["N", 0.4907, 0.3221, 0.6033], ["N", 0.6659, 0.6658, 0.6038], ["N", 0.827, 0.9954, 0.6069], ["N", 0.6669, 0.1688, 0.6031], ["N", 0.828, 0.4985, 0.6031], ["N", 0.0045, 0.8282, 0.6063], ["N", 0.9981, 0.3321, 0.6054], ["Ga", 0.1674, 0.6666, 0.5606], ["Ga", 0.3322, 0.9985, 0.5602], ["Ga", 0.1644, 0.1655, 0.5607], ["Ga", 0.3323, 0.4986, 0.5608], ["Ga", 0.5009, 0.8337, 0.5619], ["Ga", 0.499, 0.3317, 0.5606], ["Ga", 0.6672, 0.6675, 0.5612], ["Ga", 0.8322, 0.9991, 0.5624], ["Ga", 0.6672, 0.1672, 0.5606], ["Ga", 0.8325, 0.5002, 0.5606], ["Ga", 0.0015, 0.8328, 0.5622], ["Ga", 0.9999, 0.333, 0.5616], ["N", 0.0, 0.5, 0.5468], ["N", 0.1667, 0.8333, 0.5468], ["N", 0.0, 0.0, 0.5468], ["N", 0.1667, 0.3333, 0.5468], ["N", 0.3333, 0.6667, 0.5468], ["N", 0.3333, 0.1667, 0.5468], ["N", 0.5, 0.5, 0.5468], ["N", 0.6667, 0.8333, 0.5468], ["N", 0.5, 0.0, 0.5468], ["N", 0.6667, 0.3333, 0.5468], ["N", 0.8333, 0.6667, 0.5468], ["N", 0.8333, 0.1667, 0.5468], ["Ga", 0.0, 0.5, 0.5037], ["Ga", 0.1667, 0.8333, 0.5037], ["Ga", 0.0, 0.0, 0.5037], ["Ga", 0.1667, 0.3333, 0.5037], ["Ga", 0.3333, 0.6667, 0.5037], ["Ga", 0.3333, 0.1667, 0.5037], ["Ga", 0.5, 0.5, 0.5037], ["Ga", 0.6667, 0.8333, 0.5037], ["Ga", 0.5, 0.0, 0.5037], ["Ga", 0.6667, 0.3333, 0.5037], ["Ga", 0.8333, 0.6667, 0.5037], ["Ga", 0.8333, 0.1667, 0.5037], ["N", 0.1667, 0.6667, 0.4896], ["N", 0.3333, 1.0, 0.4896], ["N", 0.1667, 0.1667, 0.4896], ["N", 0.3333, 0.5, 0.4896], ["N", 0.5, 0.8333, 0.4896], ["N", 0.5, 0.3333, 0.4896], ["N", 0.6667, 0.6667, 0.4896], ["N", 0.8333, 1.0, 0.4896], ["N", 0.6667, 0.1667, 0.4896], ["N", 0.8333, 0.5, 0.4896], ["N", 0.0, 0.8333, 0.4896], ["N", 1.0, 0.3333, 0.4896], ["Ga", 0.1667, 0.6667, 0.4465], ["Ga", 0.3333, 1.0, 0.4465], ["Ga", 0.1667, 0.1667, 0.4465], ["Ga", 0.3333, 0.5, 0.4465], ["Ga", 0.5, 0.8333, 0.4465], ["Ga", 0.5, 0.3333, 0.4465], ["Ga", 0.6667, 0.6667, 0.4465], ["Ga", 0.8333, 1.0, 0.4465], ["Ga", 0.6667, 0.1667, 0.4465], ["Ga", 0.8333, 0.5, 0.4465], ["Ga", 0.0, 0.8333, 0.4465], ["Ga", 1.0, 0.3333, 0.4465], ["N", 0.0, 0.5, 0.4324], ["N", 0.1667, 0.8333, 0.4324], ["N", 0.0, 0.0, 0.4324], ["N", 0.1667, 0.3333, 0.4324], ["N", 0.3333, 0.6667, 0.4324], ["N", 0.3333, 0.1667, 0.4324], ["N", 0.5, 0.5, 0.4324], ["N", 0.6667, 0.8333, 0.4324], ["N", 0.5, 0.0, 0.4324], ["N", 0.6667, 0.3333, 0.4324], ["N", 0.8333, 0.6667, 0.4324], ["N", 0.8333, 0.1667, 0.4324], ["Ga", 0.0, 0.5, 0.3893], ["Ga", 0.1667, 0.8333, 0.3893], ["Ga", 0.0, 0.0, 0.3893], ["Ga", 0.1667, 0.3333, 0.3893], ["Ga", 0.3333, 0.6667, 0.3893], ["Ga", 0.3333, 0.1667, 0.3893], ["Ga", 0.5, 0.5, 0.3893], ["Ga", 0.6667, 0.8333, 0.3893], ["Ga", 0.5, 0.0, 0.3893], ["Ga", 0.6667, 0.3333, 0.3893], ["Ga", 0.8333, 0.6667, 0.3893], ["Ga", 0.8333, 0.1667, 0.3893], ["N", 0.1667, 0.6667, 0.3752], ["N", 0.3333, 1.0, 0.3752], ["N", 0.1667, 0.1667, 0.3752], ["N", 0.3333, 0.5, 0.3752], ["N", 0.5, 0.8333, 0.3752], ["N", 0.5, 0.3333, 0.3752], ["N", 0.6667, 0.6667, 0.3752], ["N", 0.8333, 1.0, 0.3752], ["N", 0.6667, 0.1667, 0.3752], ["N", 0.8333, 0.5, 0.3752], ["N", 0.0, 0.8333, 0.3752], ["N", 1.0, 0.3333, 0.3752], ["H", 0.3333, 1.0, 0.3527], ["H", 0.1667, 0.1667, 0.3527], ["H", 0.3333, 0.5, 0.3527], ["H", 0.5, 0.8333, 0.3527], ["H", 0.6667, 0.6667, 0.3527], ["H", 0.6667, 0.1667, 0.3527], ["H", 0.8333, 0.5, 0.3527], ["H", 0.0, 0.8333, 0.3527], ["H", 1.0, 0.3333, 0.3527], ["Ga", 0.9997, 0.5002, 0.9991], ["Ga", 0.1682, 0.8349, 0.0024], ["Ga", 0.0062, 0.006, 0.9979], ["Ga", 0.1742, 0.338, 0.9996], ["Ga", 0.3391, 0.67, 0.9995], ["Ga", 0.3321, 0.1614, 0.0037], ["Ga", 0.501, 0.5019, 0.0015], ["Ga", 0.6669, 0.8302, 0.999], ["Ga", 0.5012, 0.001, 0.0005], ["Ga", 0.6703, 0.3343, 0.0011], ["Ga", 0.828, 0.6666, 0.0001], ["Ga", 0.8377, 0.1666, 0.9996], ["N", 0.1688, 0.6658, 0.0133], ["N", 0.3351, 0.998, 0.0165], ["N", 0.168, 0.1689, 0.0149], ["N", 0.3363, 0.5036, 0.0152], ["N", 0.5041, 0.8361, 0.0141], ["N", 0.5006, 0.3328, 0.0141], ["N", 0.6658, 0.6665, 0.0152], ["N", 0.8355, 0.9981, 0.0125], ["N", 0.6708, 0.1665, 0.0139], ["N", 0.8349, 0.5032, 0.0145], ["N", 0.9981, 0.8355, 0.0133], ["N", 0.0041, 0.3355, 0.0133], ["Ga", 0.1672, 0.6659, 0.0568], ["Ga", 0.334, 0.9994, 0.0585], ["Ga", 0.166, 0.167, 0.0575], ["Ga", 0.3335, 0.5005, 0.0574], ["Ga", 0.5006, 0.8334, 0.0569], ["Ga", 0.5005, 0.3338, 0.0575], ["Ga", 0.6668, 0.6671, 0.0576], ["Ga", 0.8337, 0.9994, 0.0563], ["Ga", 0.6673, 0.1663, 0.0571], ["Ga", 0.834, 0.5009, 0.0572], ["Ga", 0.9993, 0.8341, 0.0568], ["Ga", 0.0009, 0.3339, 0.0566], ["N", 0.0, 0.5, 0.0713], ["N", 0.1667, 0.8333, 0.0713], ["N", 0.0, 0.0, 0.0713], ["N", 0.1667, 0.3333, 0.0713], ["N", 0.3333, 0.6667, 0.0713], ["N", 0.3333, 0.1667, 0.0713], ["N", 0.5, 0.5, 0.0713], ["N", 0.6667, 0.8333, 0.0713], ["N", 0.5, 0.0, 0.0713], ["N", 0.6667, 0.3333, 0.0713], ["N", 0.8333, 0.6667, 0.0713], ["N", 0.8333, 0.1667, 0.0713], ["Ga", 0.0, 0.5, 0.1144], ["Ga", 0.1667, 0.8333, 0.1144], ["Ga", 0.0, 0.0, 0.1144], ["Ga", 0.1667, 0.3333, 0.1144], ["Ga", 0.3333, 0.6667, 0.1144], ["Ga", 0.3333, 0.1667, 0.1144], ["Ga", 0.5, 0.5, 0.1144], ["Ga", 0.6667, 0.8333, 0.1144], ["Ga", 0.5, 0.0, 0.1144], ["Ga", 0.6667, 0.3333, 0.1144], ["Ga", 0.8333, 0.6667, 0.1144], ["Ga", 0.8333, 0.1667, 0.1144], ["N", 0.1667, 0.6667, 0.1285], ["N", 0.3333, 1.0, 0.1285], ["N", 0.1667, 0.1667, 0.1285], ["N", 0.3333, 0.5, 0.1285], ["N", 0.5, 0.8333, 0.1285], ["N", 0.5, 0.3333, 0.1285], ["N", 0.6667, 0.6667, 0.1285], ["N", 0.8333, 1.0, 0.1285], ["N", 0.6667, 0.1667, 0.1285], ["N", 0.8333, 0.5, 0.1285], ["N", 0.0, 0.8333, 0.1285], ["N", 1.0, 0.3333, 0.1285], ["Ga", 0.1667, 0.6667, 0.1717], ["Ga", 0.3333, 1.0, 0.1717], ["Ga", 0.1667, 0.1667, 0.1717], ["Ga", 0.3333, 0.5, 0.1717], ["Ga", 0.5, 0.8333, 0.1717], ["Ga", 0.5, 0.3333, 0.1717], ["Ga", 0.6667, 0.6667, 0.1717], ["Ga", 0.8333, 1.0, 0.1717], ["Ga", 0.6667, 0.1667, 0.1717], ["Ga", 0.8333, 0.5, 0.1717], ["Ga", 0.0, 0.8333, 0.1717], ["Ga", 1.0, 0.3333, 0.1717], ["N", 0.0, 0.5, 0.1858], ["N", 0.1667, 0.8333, 0.1858], ["N", 0.0, 0.0, 0.1858], ["N", 0.1667, 0.3333, 0.1858], ["N", 0.3333, 0.6667, 0.1858], ["N", 0.3333, 0.1667, 0.1858], ["N", 0.5, 0.5, 0.1858], ["N", 0.6667, 0.8333, 0.1858], ["N", 0.5, 0.0, 0.1858], ["N", 0.6667, 0.3333, 0.1858], ["N", 0.8333, 0.6667, 0.1858], ["N", 0.8333, 0.1667, 0.1858], ["Ga", 0.0, 0.5, 0.2289], ["Ga", 0.1667, 0.8333, 0.2289], ["Ga", 0.0, 0.0, 0.2289], ["Ga", 0.1667, 0.3333, 0.2289], ["Ga", 0.3333, 0.6667, 0.2289], ["Ga", 0.3333, 0.1667, 0.2289], ["Ga", 0.5, 0.5, 0.2289], ["Ga", 0.6667, 0.8333, 0.2289], ["Ga", 0.5, 0.0, 0.2289], ["Ga", 0.6667, 0.3333, 0.2289], ["Ga", 0.8333, 0.6667, 0.2289], ["Ga", 0.8333, 0.1667, 0.2289], ["N", 0.1667, 0.6667, 0.243], ["N", 0.3333, 1.0, 0.243], ["N", 0.1667, 0.1667, 0.243], ["N", 0.3333, 0.5, 0.243], ["N", 0.5, 0.8333, 0.243], ["N", 0.5, 0.3333, 0.243], ["N", 0.6667, 0.6667, 0.243], ["N", 0.8333, 1.0, 0.243], ["N", 0.6667, 0.1667, 0.243], ["N", 0.8333, 0.5, 0.243], ["N", 0.0, 0.8333, 0.243], ["N", 1.0, 0.3333, 0.243], ["H", 0.3333, 1.0, 0.2654], ["H", 0.1667, 0.1667, 0.2654], ["H", 0.3333, 0.5, 0.2654], ["H", 0.5, 0.8333, 0.2654], ["H", 0.6667, 0.6667, 0.2654], ["H", 0.6667, 0.1667, 0.2654], ["H", 0.8333, 0.5, 0.2654], ["H", 0.0, 0.8333, 0.2654], ["H", 1.0, 0.3333, 0.2654], ["Be", 0.3424, 0.4146, 0.76], ["In", 0.7928, 0.9126, 0.743], ["O", 0.8641, 0.1771, 0.9589], ["O", 0.8866, 0.4218, 0.8951], ["In", 0.2333, 0.4831, 0.6834], ["O", 0.6964, 0.74, 0.8511], ["Be", 0.7291, 0.7156, 0.884], ["O", 0.5973, 0.387, 0.7616], ["O", 0.9701, 0.6452, 0.798], ["Be", 0.0042, 0.5866, 0.8283], ["O", 0.7718, 0.8546, 0.7883], ["O", 0.6478, 0.1235, 0.9116], ["O", 0.6343, 0.135, 0.7023], ["O", 0.5075, 0.5093, 0.9596], ["O", 0.4586, 0.2447, 0.6941], ["Be", 0.6185, 0.9837, 0.7051], ["Be", 0.9558, 0.2732, 0.8314], ["Be", 0.5171, 0.2327, 0.7692], ["O", 0.5937, 0.9233, 0.7437], ["O", 0.4442, 0.1869, 0.7985], ["Be", 0.1387, 0.5248, 0.7617], ["Be", 0.0098, 0.7759, 0.8759], ["In", 0.386, 0.2411, 0.8746], ["Be", 0.5113, 0.7803, 0.945], ["O", 0.0514, 0.2398, 0.9161], ["O", 0.0454, 0.0675, 0.9577], ["O", 0.6258, 0.6409, 0.9097], ["In", 0.9691, 0.0528, 0.8031], ["Be", 0.3813, 0.9044, 0.6754], ["Be", 0.2823, 0.5472, 0.8892], ["Be", 0.3282, 0.2428, 0.708], ["O", 0.6622, 0.7825, 0.6646], ["In", 0.4828, 0.5805, 0.8336], ["Be", 0.2909, 0.6611, 0.8071], ["Be", 0.1515, 0.5209, 0.842], ["O", 0.4357, 0.629, 0.709], ["Be", 0.2046, 0.3739, 0.8], ["Be", 0.4771, 0.5553, 0.8941], ["O", 0.4607, 0.9817, 0.9613], ["O", 0.4934, 0.8708, 0.6869], ["O", 0.6808, 0.3493, 0.6592], ["O", 0.3128, 0.9251, 0.8153], ["O", 0.0312, 0.915, 0.8176], ["In", 0.7302, 0.4752, 0.7278], ["O", 0.6104, 0.9623, 0.864], ["O", 0.3421, 0.3673, 0.7255], ["Be", 0.6631, 0.6284, 0.6702], ["O", 0.2794, 0.2283, 0.918], ["O", 0.6256, 0.5479, 0.8081], ["O", 0.4259, 0.6585, 0.8753], ["Be", 0.796, 0.072, 0.8619], ["O", 0.057, 0.7851, 0.6949], ["O", 0.1805, 0.6752, 0.8308], ["O", 0.1359, 0.5808, 0.7018], ["O", 0.1656, 0.2943, 0.6595], ["Be", 0.3142, 0.9741, 0.9505], ["Be", 0.3411, 0.2285, 0.8096], ["O", 0.4889, 0.0691, 0.6548], ["O", 0.1216, 0.8855, 0.7443], ["Be", 0.1305, 0.0157, 0.8494], ["O", 0.5008, 0.116, 0.7485], ["Be", 0.8149, 0.9093, 0.6823], ["Be", 0.9414, 0.8072, 0.6784], ["O", 0.5137, 0.1426, 0.8614], ["O", 0.3578, 0.857, 0.8702], ["O", 0.2483, 0.6752, 0.7728], ["Be", 0.1994, 0.1304, 0.945], ["Be", 0.2109, 0.3283, 0.9242], ["O", 0.2391, 0.7988, 0.657], ["O", 0.6612, 0.3233, 0.9608], ["Be", 0.8476, 0.1772, 0.691], ["O", 0.1605, 0.8975, 0.8645], ["Be", 0.4849, 0.5241, 0.7207], ["Be", 0.491, 0.7347, 0.679], ["O", 0.5709, 0.0356, 0.7954], ["O", 0.2604, 0.1068, 0.6542], ["O", 0.7834, 0.0138, 0.7009], ["Be", 0.3769, 0.1031, 0.6727], ["Be", 0.1077, 0.6751, 0.6772], ["Be", 0.9795, 0.1555, 0.944], ["O", 0.5379, 0.489, 0.6544], ["In", 0.0974, 0.2382, 0.7318], ["In", 0.9908, 0.6894, 0.942], ["O", 0.6118, 0.5272, 0.702], ["O", 0.3402, 0.989, 0.7002], ["Be", 0.5607, 0.3902, 0.6757], ["Be", 0.9719, 0.7808, 0.7268], ["Be", 0.9903, 0.4541, 0.7166], ["Be", 0.4675, 0.8099, 0.8822], ["O", 0.0687, 0.7066, 0.9008], ["O", 0.1426, 0.4913, 0.8759], ["Be", 0.9122, 0.9428, 0.8863], ["Be", 0.3541, 0.515, 0.9498], ["O", 0.1723, 0.1342, 0.7045], ["Be", 0.4926, 0.119, 0.7144], ["Be", 0.249, 0.831, 0.8436], ["In", 0.4351, 0.7135, 0.7525], ["Be", 0.6501, 0.1799, 0.6689], ["O", 0.8082, 0.6717, 0.959], ["In", 0.8176, 0.315, 0.9352], ["O", 0.9335, 0.6352, 0.8543], ["O", 0.9732, 0.503, 0.9588], ["O", 0.3725, 0.6623, 0.9595], ["Be", 0.4506, 0.0579, 0.8074], ["Be", 0.98, 0.386, 0.8742], ["Be", 0.5713, 0.4956, 0.7779], ["O", 0.8805, 0.6539, 0.7474], ["Be", 0.0012, 0.1659, 0.8859], ["O", 0.4624, 0.7295, 0.8041], ["Be", 0.1412, 0.1272, 0.6705], ["O", 0.9813, 0.2996, 0.7075], ["Be", 0.5623, 0.031, 0.762], ["O", 0.5246, 0.8657, 0.9159], ["O", 0.8904, 0.7975, 0.8905], ["O", 0.1662, 0.8506, 0.962], ["Be", 0.6631, 0.6651, 0.9444], ["O", 0.5651, 0.3131, 0.9022], ["O", 0.8227, 0.6742, 0.6604], ["O", 0.2596, 0.1582, 0.838], ["O", 0.1968, 0.4214, 0.7614], ["O", 0.9726, 0.9716, 0.6621], ["O", 0.7958, 0.1857, 0.6589], ["O", 0.0616, 0.261, 0.8111], ["O", 0.4991, 0.5582, 0.7572], ["O", 0.2258, 0.3654, 0.9606], ["Be", 0.6696, 0.9911, 0.9019], ["Be", 0.5957, 0.2031, 0.8906], ["Be", 0.9478, 0.5864, 0.766], ["O", 0.8531, 0.4386, 0.7024], ["O", 0.9874, 0.5486, 0.6551], ["O", 0.863, 0.8303, 0.7093], ["In", 0.6378, 0.9071, 0.8153], ["O", 0.9923, 0.4879, 0.7525], ["Be", 0.8428, 0.4559, 0.6697], ["O", 0.3749, 0.635, 0.6555], ["O", 0.9278, 0.2302, 0.8665], ["O", 0.4502, 0.4474, 0.868], ["Be", 0.251, 0.8806, 0.8912], ["In", 0.1474, 0.85, 0.7872], ["O", 0.3217, 0.129, 0.9629], ["Be", 0.9578, 0.5708, 0.8835], ["O", 0.9765, 0.0767, 0.758], ["O", 0.647, 0.7945, 0.9588], ["Be", 0.1896, 0.9069, 0.7129], ["In", 0.8231, 0.711, 0.8194], ["O", 0.8201, 0.0734, 0.8278], ["O", 0.3421, 0.9769, 0.9165], ["In", 0.4877, 0.322, 0.9416], ["Be", 0.491, 0.9991, 0.8625], ["O", 0.9801, 0.4302, 0.8346], ["O", 0.3299, 0.4873, 0.9149], ["O", 0.0408, 0.0586, 0.8711], ["O", 0.3248, 0.3363, 0.7906], ["O", 0.2601, 0.5091, 0.82], ["Be", 0.4914, 0.9915, 0.9272], ["O", 0.8149, 0.0043, 0.8936]]}, "structure_after_r2scan": {"lattice_angstrom": [[9.567, 5.524, 0.0], [-9.567, 5.524, 0.0], [0.0, 0.0, 45.391]], "sites_fractional": [["Ga", 0.9998, 0.5053, 0.6167], ["Ga", 0.1776, 0.8288, 0.6199], ["Ga", 0.9935, 0.9921, 0.6197], ["Ga", 0.1644, 0.328, 0.6187], ["Ga", 0.3352, 0.6651, 0.618], ["Ga", 0.32, 0.157, 0.6158], ["Ga", 0.4969, 0.4958, 0.616], ["Ga", 0.6626, 0.8266, 0.6213], ["Ga", 0.4982, 0.0095, 0.6166], ["Ga", 0.6629, 0.3355, 0.6167], ["Ga", 0.8329, 0.6657, 0.619], ["Ga", 0.8295, 0.1697, 0.6195], ["N", 0.1703, 0.6636, 0.6028], ["N", 0.3285, 0.9958, 0.6022], ["N", 0.1542, 0.1598, 0.6032], ["N", 0.3297, 0.4941, 0.6033], ["N", 0.5024, 0.8387, 0.6061], ["N", 0.4917, 0.3245, 0.6034], ["N", 0.6666, 0.6677, 0.6037], ["N", 0.8277, 0.9976, 0.6066], ["N", 0.6673, 0.171, 0.603], ["N", 0.8292, 0.5005, 0.6031], ["N", 0.0052, 0.8305, 0.6063], ["N", 0.999, 0.3343, 0.6054], ["Ga", 0.1676, 0.6668, 0.5606], ["Ga", 0.3322, 0.9988, 0.5602], ["Ga", 0.1644, 0.166, 0.5607], ["Ga", 0.3323, 0.4988, 0.5608], ["Ga", 0.5011, 0.8342, 0.5619], ["Ga", 0.499, 0.332, 0.5606], ["Ga", 0.6674, 0.6677, 0.5611], ["Ga", 0.8322, 0.9995, 0.5623], ["Ga", 0.6671, 0.1675, 0.5606], ["Ga", 0.8327, 0.5005, 0.5606], ["Ga", 0.0016, 0.8331, 0.5621], ["Ga", 0.0001, 0.3335, 0.5617], ["N", 0.0, 0.5, 0.5468], ["N", 0.1667, 0.8333, 0.5468], ["N", 0.0, 0.0, 0.5468], ["N", 0.1667, 0.3333, 0.5468], ["N", 0.3333, 0.6667, 0.5468], ["N", 0.3333, 0.1667, 0.5468], ["N", 0.5, 0.5, 0.5468], ["N", 0.6667, 0.8333, 0.5468], ["N", 0.5, 0.0, 0.5468], ["N", 0.6667, 0.3333, 0.5468], ["N", 0.8333, 0.6667, 0.5468], ["N", 0.8333, 0.1667, 0.5468], ["Ga", 0.0, 0.5, 0.5037], ["Ga", 0.1667, 0.8333, 0.5037], ["Ga", 0.0, 0.0, 0.5037], ["Ga", 0.1667, 0.3333, 0.5037], ["Ga", 0.3333, 0.6667, 0.5037], ["Ga", 0.3333, 0.1667, 0.5037], ["Ga", 0.5, 0.5, 0.5037], ["Ga", 0.6667, 0.8333, 0.5037], ["Ga", 0.5, 0.0, 0.5037], ["Ga", 0.6667, 0.3333, 0.5037], ["Ga", 0.8333, 0.6667, 0.5037], ["Ga", 0.8333, 0.1667, 0.5037], ["N", 0.1667, 0.6667, 0.4896], ["N", 0.3333, 1.0, 0.4896], ["N", 0.1667, 0.1667, 0.4896], ["N", 0.3333, 0.5, 0.4896], ["N", 0.5, 0.8333, 0.4896], ["N", 0.5, 0.3333, 0.4896], ["N", 0.6667, 0.6667, 0.4896], ["N", 0.8333, 1.0, 0.4896], ["N", 0.6667, 0.1667, 0.4896], ["N", 0.8333, 0.5, 0.4896], ["N", 0.0, 0.8333, 0.4896], ["N", 1.0, 0.3333, 0.4896], ["Ga", 0.1667, 0.6667, 0.4465], ["Ga", 0.3333, 1.0, 0.4465], ["Ga", 0.1667, 0.1667, 0.4465], ["Ga", 0.3333, 0.5, 0.4465], ["Ga", 0.5, 0.8333, 0.4465], ["Ga", 0.5, 0.3333, 0.4465], ["Ga", 0.6667, 0.6667, 0.4465], ["Ga", 0.8333, 1.0, 0.4465], ["Ga", 0.6667, 0.1667, 0.4465], ["Ga", 0.8333, 0.5, 0.4465], ["Ga", 0.0, 0.8333, 0.4465], ["Ga", 1.0, 0.3333, 0.4465], ["N", 0.0, 0.5, 0.4324], ["N", 0.1667, 0.8333, 0.4324], ["N", 0.0, 0.0, 0.4324], ["N", 0.1667, 0.3333, 0.4324], ["N", 0.3333, 0.6667, 0.4324], ["N", 0.3333, 0.1667, 0.4324], ["N", 0.5, 0.5, 0.4324], ["N", 0.6667, 0.8333, 0.4324], ["N", 0.5, 0.0, 0.4324], ["N", 0.6667, 0.3333, 0.4324], ["N", 0.8333, 0.6667, 0.4324], ["N", 0.8333, 0.1667, 0.4324], ["Ga", 0.0, 0.5, 0.3893], ["Ga", 0.1667, 0.8333, 0.3893], ["Ga", 0.0, 0.0, 0.3893], ["Ga", 0.1667, 0.3333, 0.3893], ["Ga", 0.3333, 0.6667, 0.3893], ["Ga", 0.3333, 0.1667, 0.3893], ["Ga", 0.5, 0.5, 0.3893], ["Ga", 0.6667, 0.8333, 0.3893], ["Ga", 0.5, 0.0, 0.3893], ["Ga", 0.6667, 0.3333, 0.3893], ["Ga", 0.8333, 0.6667, 0.3893], ["Ga", 0.8333, 0.1667, 0.3893], ["N", 0.1667, 0.6667, 0.3752], ["N", 0.3333, 1.0, 0.3752], ["N", 0.1667, 0.1667, 0.3752], ["N", 0.3333, 0.5, 0.3752], ["N", 0.5, 0.8333, 0.3752], ["N", 0.5, 0.3333, 0.3752], ["N", 0.6667, 0.6667, 0.3752], ["N", 0.8333, 1.0, 0.3752], ["N", 0.6667, 0.1667, 0.3752], ["N", 0.8333, 0.5, 0.3752], ["N", 0.0, 0.8333, 0.3752], ["N", 1.0, 0.3333, 0.3752], ["H", 0.3333, 1.0, 0.3527], ["H", 0.1667, 0.1667, 0.3527], ["H", 0.3333, 0.5, 0.3527], ["H", 0.5, 0.8333, 0.3527], ["H", 0.6667, 0.6667, 0.3527], ["H", 0.6667, 0.1667, 0.3527], ["H", 0.8333, 0.5, 0.3527], ["H", 0.0, 0.8333, 0.3527], ["H", 1.0, 0.3333, 0.3527], ["Ga", 0.0003, 0.5011, 0.999], ["Ga", 0.1696, 0.8365, 0.0018], ["Ga", 0.0074, 0.0084, 0.9975], ["Ga", 0.176, 0.3403, 0.9996], ["Ga", 0.3403, 0.6718, 0.9994], ["Ga", 0.3329, 0.163, 0.0037], ["Ga", 0.5024, 0.504, 0.0011], ["Ga", 0.6679, 0.8324, 0.9989], ["Ga", 0.5022, 0.0027, 0.0005], ["Ga", 0.6714, 0.3357, 0.0007], ["Ga", 0.8285, 0.6684, 0.9999], ["Ga", 0.839, 0.1682, 0.9993], ["N", 0.1696, 0.6672, 0.0131], ["N", 0.3359, 0.9993, 0.0163], ["N", 0.1691, 0.1707, 0.0148], ["N", 0.3382, 0.5058, 0.0151], ["N", 0.5051, 0.8379, 0.0141], ["N", 0.5018, 0.3346, 0.0138], ["N", 0.6667, 0.6685, 0.0151], ["N", 0.837, 1.0, 0.0124], ["N", 0.6722, 0.1682, 0.0137], ["N", 0.8356, 0.5048, 0.0143], ["N", 0.9997, 0.8374, 0.0129], ["N", 0.0054, 0.3369, 0.0133], ["Ga", 0.1673, 0.6661, 0.0567], ["Ga", 0.3339, 0.9994, 0.0584], ["Ga", 0.166, 0.1671, 0.0574], ["Ga", 0.3338, 0.5008, 0.0574], ["Ga", 0.5008, 0.8337, 0.0569], ["Ga", 0.5007, 0.3342, 0.0573], ["Ga", 0.6668, 0.6672, 0.0575], ["Ga", 0.8338, 0.9996, 0.0562], ["Ga", 0.6675, 0.1665, 0.057], ["Ga", 0.834, 0.5011, 0.0571], ["Ga", 0.9994, 0.8343, 0.0566], ["Ga", 0.001, 0.3341, 0.0566], ["N", 0.0, 0.5, 0.0713], ["N", 0.1667, 0.8333, 0.0713], ["N", 0.0, 0.0, 0.0713], ["N", 0.1667, 0.3333, 0.0713], ["N", 0.3333, 0.6667, 0.0713], ["N", 0.3333, 0.1667, 0.0713], ["N", 0.5, 0.5, 0.0713], ["N", 0.6667, 0.8333, 0.0713], ["N", 0.5, 0.0, 0.0713], ["N", 0.6667, 0.3333, 0.0713], ["N", 0.8333, 0.6667, 0.0713], ["N", 0.8333, 0.1667, 0.0713], ["Ga", 0.0, 0.5, 0.1144], ["Ga", 0.1667, 0.8333, 0.1144], ["Ga", 0.0, 0.0, 0.1144], ["Ga", 0.1667, 0.3333, 0.1144], ["Ga", 0.3333, 0.6667, 0.1144], ["Ga", 0.3333, 0.1667, 0.1144], ["Ga", 0.5, 0.5, 0.1144], ["Ga", 0.6667, 0.8333, 0.1144], ["Ga", 0.5, 0.0, 0.1144], ["Ga", 0.6667, 0.3333, 0.1144], ["Ga", 0.8333, 0.6667, 0.1144], ["Ga", 0.8333, 0.1667, 0.1144], ["N", 0.1667, 0.6667, 0.1285], ["N", 0.3333, 1.0, 0.1285], ["N", 0.1667, 0.1667, 0.1285], ["N", 0.3333, 0.5, 0.1285], ["N", 0.5, 0.8333, 0.1285], ["N", 0.5, 0.3333, 0.1285], ["N", 0.6667, 0.6667, 0.1285], ["N", 0.8333, 1.0, 0.1285], ["N", 0.6667, 0.1667, 0.1285], ["N", 0.8333, 0.5, 0.1285], ["N", 0.0, 0.8333, 0.1285], ["N", 1.0, 0.3333, 0.1285], ["Ga", 0.1667, 0.6667, 0.1717], ["Ga", 0.3333, 1.0, 0.1717], ["Ga", 0.1667, 0.1667, 0.1717], ["Ga", 0.3333, 0.5, 0.1717], ["Ga", 0.5, 0.8333, 0.1717], ["Ga", 0.5, 0.3333, 0.1717], ["Ga", 0.6667, 0.6667, 0.1717], ["Ga", 0.8333, 1.0, 0.1717], ["Ga", 0.6667, 0.1667, 0.1717], ["Ga", 0.8333, 0.5, 0.1717], ["Ga", 0.0, 0.8333, 0.1717], ["Ga", 1.0, 0.3333, 0.1717], ["N", 0.0, 0.5, 0.1858], ["N", 0.1667, 0.8333, 0.1858], ["N", 0.0, 0.0, 0.1858], ["N", 0.1667, 0.3333, 0.1858], ["N", 0.3333, 0.6667, 0.1858], ["N", 0.3333, 0.1667, 0.1858], ["N", 0.5, 0.5, 0.1858], ["N", 0.6667, 0.8333, 0.1858], ["N", 0.5, 0.0, 0.1858], ["N", 0.6667, 0.3333, 0.1858], ["N", 0.8333, 0.6667, 0.1858], ["N", 0.8333, 0.1667, 0.1858], ["Ga", 0.0, 0.5, 0.2289], ["Ga", 0.1667, 0.8333, 0.2289], ["Ga", 0.0, 0.0, 0.2289], ["Ga", 0.1667, 0.3333, 0.2289], ["Ga", 0.3333, 0.6667, 0.2289], ["Ga", 0.3333, 0.1667, 0.2289], ["Ga", 0.5, 0.5, 0.2289], ["Ga", 0.6667, 0.8333, 0.2289], ["Ga", 0.5, 0.0, 0.2289], ["Ga", 0.6667, 0.3333, 0.2289], ["Ga", 0.8333, 0.6667, 0.2289], ["Ga", 0.8333, 0.1667, 0.2289], ["N", 0.1667, 0.6667, 0.243], ["N", 0.3333, 1.0, 0.243], ["N", 0.1667, 0.1667, 0.243], ["N", 0.3333, 0.5, 0.243], ["N", 0.5, 0.8333, 0.243], ["N", 0.5, 0.3333, 0.243], ["N", 0.6667, 0.6667, 0.243], ["N", 0.8333, 1.0, 0.243], ["N", 0.6667, 0.1667, 0.243], ["N", 0.8333, 0.5, 0.243], ["N", 0.0, 0.8333, 0.243], ["N", 1.0, 0.3333, 0.243], ["H", 0.3333, 1.0, 0.2654], ["H", 0.1667, 0.1667, 0.2654], ["H", 0.3333, 0.5, 0.2654], ["H", 0.5, 0.8333, 0.2654], ["H", 0.6667, 0.6667, 0.2654], ["H", 0.6667, 0.1667, 0.2654], ["H", 0.8333, 0.5, 0.2654], ["H", 0.0, 0.8333, 0.2654], ["H", 1.0, 0.3333, 0.2654], ["Be", 0.3393, 0.4209, 0.7587], ["In", 0.7929, 0.9167, 0.7424], ["O", 0.8661, 0.1798, 0.9587], ["O", 0.8669, 0.409, 0.8924], ["In", 0.2421, 0.4884, 0.6844], ["O", 0.6916, 0.7485, 0.85], ["Be", 0.7286, 0.7305, 0.8831], ["O", 0.5964, 0.3941, 0.7612], ["O", 0.9706, 0.65, 0.7976], ["Be", 0.0015, 0.5904, 0.8278], ["O", 0.7721, 0.8576, 0.7874], ["O", 0.6503, 0.1308, 0.9114], ["O", 0.6393, 0.1434, 0.7018], ["O", 0.5104, 0.5141, 0.9592], ["O", 0.4602, 0.2523, 0.6942], ["Be", 0.6204, 0.9898, 0.7049], ["Be", 0.9588, 0.2794, 0.8307], ["Be", 0.5205, 0.2404, 0.7691], ["O", 0.5957, 0.9319, 0.7434], ["O", 0.4453, 0.1926, 0.798], ["Be", 0.1382, 0.5315, 0.7606], ["Be", 0.0057, 0.7754, 0.8764], ["In", 0.3934, 0.2528, 0.8739], ["Be", 0.5131, 0.788, 0.9449], ["O", 0.0547, 0.2477, 0.9162], ["O", 0.0476, 0.0712, 0.9572], ["O", 0.6271, 0.6523, 0.9091], ["In", 0.9702, 0.0565, 0.8023], ["Be", 0.3826, 0.9113, 0.6751], ["Be", 0.2798, 0.552, 0.8895], ["Be", 0.3289, 0.253, 0.7071], ["O", 0.6641, 0.788, 0.6642], ["In", 0.4795, 0.5863, 0.8331], ["Be", 0.2888, 0.6662, 0.8064], ["Be", 0.1515, 0.5262, 0.8419], ["O", 0.447, 0.6461, 0.7092], ["Be", 0.2029, 0.3784, 0.7988], ["Be", 0.4777, 0.5645, 0.8939], ["O", 0.4635, 0.9861, 0.9612], ["O", 0.4972, 0.8804, 0.6859], ["O", 0.6823, 0.357, 0.659], ["O", 0.3095, 0.9309, 0.815], ["O", 0.0316, 0.9205, 0.8183], ["In", 0.7316, 0.4832, 0.7279], ["O", 0.6161, 0.9712, 0.864], ["O", 0.3394, 0.382, 0.7224], ["Be", 0.6637, 0.6341, 0.6699], ["O", 0.2831, 0.2348, 0.918], ["O", 0.6219, 0.5529, 0.8078], ["O", 0.4222, 0.6657, 0.8754], ["Be", 0.8014, 0.077, 0.8617], ["O", 0.0591, 0.7919, 0.6947], ["O", 0.1798, 0.6804, 0.831], ["O", 0.1383, 0.583, 0.7016], ["O", 0.1663, 0.299, 0.6597], ["Be", 0.3179, 0.9803, 0.9505], ["Be", 0.3408, 0.2332, 0.8087], ["O", 0.4899, 0.0777, 0.6545], ["O", 0.1235, 0.8939, 0.744], ["Be", 0.1323, 0.0223, 0.8494], ["O", 0.5076, 0.1253, 0.7484], ["Be", 0.816, 0.9148, 0.6818], ["Be", 0.9418, 0.8114, 0.6782], ["O", 0.5231, 0.1559, 0.8611], ["O", 0.3659, 0.8729, 0.8691], ["O", 0.2473, 0.6811, 0.7722], ["Be", 0.2023, 0.1356, 0.9449], ["Be", 0.2146, 0.3345, 0.9245], ["O", 0.2411, 0.8048, 0.6571], ["O", 0.6642, 0.327, 0.9604], ["Be", 0.8407, 0.182, 0.6912], ["O", 0.16, 0.9003, 0.8656], ["Be", 0.4892, 0.5361, 0.7202], ["Be", 0.4954, 0.7438, 0.6786], ["O", 0.5685, 0.0373, 0.7957], ["O", 0.2618, 0.1129, 0.6544], ["O", 0.7836, 0.0183, 0.7005], ["Be", 0.3783, 0.1102, 0.6729], ["Be", 0.1109, 0.6792, 0.6772], ["Be", 0.9807, 0.1579, 0.9435], ["O", 0.5366, 0.4937, 0.6546], ["In", 0.0915, 0.2421, 0.731], ["In", 0.9912, 0.6906, 0.9424], ["O", 0.6145, 0.536, 0.7019], ["O", 0.3433, 0.996, 0.7003], ["Be", 0.5628, 0.3967, 0.6757], ["Be", 0.974, 0.7882, 0.7264], ["Be", 0.9892, 0.4581, 0.716], ["Be", 0.4681, 0.818, 0.8822], ["O", 0.0349, 0.6862, 0.9003], ["O", 0.1408, 0.4929, 0.8757], ["Be", 0.9188, 0.9551, 0.8866], ["Be", 0.3584, 0.5202, 0.9498], ["O", 0.1735, 0.1409, 0.7046], ["Be", 0.4973, 0.1269, 0.7144], ["Be", 0.2495, 0.8358, 0.8432], ["In", 0.4372, 0.7222, 0.7527], ["Be", 0.6508, 0.187, 0.6683], ["O", 0.8085, 0.6759, 0.9588], ["In", 0.8219, 0.3187, 0.9349], ["O", 0.9223, 0.636, 0.8526], ["O", 0.9748, 0.5039, 0.9586], ["O", 0.3755, 0.6672, 0.9594], ["Be", 0.4483, 0.0614, 0.8066], ["Be", 0.977, 0.3903, 0.8729], ["Be", 0.5682, 0.5005, 0.7777], ["O", 0.883, 0.6625, 0.7472], ["Be", 0.0142, 0.1812, 0.8853], ["O", 0.4599, 0.7359, 0.8039], ["Be", 0.1423, 0.1335, 0.6705], ["O", 0.9733, 0.3027, 0.7077], ["Be", 0.5654, 0.0373, 0.7622], ["O", 0.5259, 0.8735, 0.9157], ["O", 0.8897, 0.8076, 0.8886], ["O", 0.1701, 0.8527, 0.9613], ["Be", 0.6656, 0.6726, 0.9439], ["O", 0.5705, 0.3243, 0.9019], ["O", 0.8228, 0.6771, 0.6601], ["O", 0.2635, 0.1637, 0.8379], ["O", 0.1947, 0.4267, 0.7603], ["O", 0.9728, 0.9755, 0.6619], ["O", 0.7942, 0.1897, 0.6584], ["O", 0.0606, 0.2652, 0.81], ["O", 0.4957, 0.5624, 0.7569], ["O", 0.2304, 0.3701, 0.9607], ["Be", 0.6716, 0.9971, 0.9012], ["Be", 0.6102, 0.2204, 0.8899], ["Be", 0.948, 0.5924, 0.7657], ["O", 0.8555, 0.4514, 0.7019], ["O", 0.9898, 0.5558, 0.6548], ["O", 0.8633, 0.8348, 0.7087], ["In", 0.6397, 0.9096, 0.8151], ["O", 0.9905, 0.4927, 0.7521], ["Be", 0.8439, 0.4682, 0.6694], ["O", 0.3768, 0.6401, 0.6557], ["O", 0.9331, 0.2352, 0.8657], ["O", 0.4512, 0.4567, 0.8678], ["Be", 0.2749, 0.9159, 0.8888], ["In", 0.1436, 0.8552, 0.787], ["O", 0.3231, 0.1319, 0.9629], ["Be", 0.9231, 0.5601, 0.8826], ["O", 0.9755, 0.081, 0.7574], ["O", 0.649, 0.8012, 0.9586], ["Be", 0.1914, 0.9145, 0.7127], ["In", 0.8204, 0.7135, 0.8197], ["O", 0.8221, 0.0741, 0.8277], ["O", 0.3503, 0.9927, 0.9163], ["In", 0.4898, 0.3254, 0.9415], ["Be", 0.5028, 0.0132, 0.8611], ["O", 0.9798, 0.4346, 0.8342], ["O", 0.3311, 0.4934, 0.9149], ["O", 0.0485, 0.0703, 0.8716], ["O", 0.3216, 0.3384, 0.7891], ["O", 0.2579, 0.5135, 0.8192], ["Be", 0.4991, 0.0031, 0.9271], ["O", 0.816, 0.0089, 0.8937]]}, "definitions": "The barrier for holes is the channel's valence edge less the insulator's, and that for electrons is the insulator's conduction edge less the channel's. By our own rule, the glass's valence edge passes over one filled level for every 20 anions, which in oxides usually puts it 0.2 to 0.7 eV under the highest, and with nitrogen can put it further. Its conduction edge passes over up to as many empty levels that are spread over fewer than ten atoms.", "run_times": ["r²SCAN and HSE06 on the channel's crystal (4 atoms): 11 s on 16 vCPUs (Intel Xeon).", "melt, quench and vibrations of the glass with PET-MAD, 6 runs (147 atoms): 3,215 to 3,919 s each on 4 vCPUs (AMD EPYC).", "r²SCAN relaxation of the glass in the DFT code, 6 runs (147 atoms): 202 to 343 s each on 16 vCPUs (Intel Xeon).", "levels of the glass in the DFT code, once with HSE06 and twice with dielectric-dependent PBE0, 6 runs (147 atoms): 255 to 648 s each on 16 vCPUs (Intel Xeon).", "melt and quench of the insulator on the channel with PET-MAD, 10 runs (324 atoms): 905 to 3,066 s each on 16 vCPUs (AMD EPYC, Intel Xeon).", "r²SCAN relaxation of the stack in the DFT code, 10 runs (414 atoms): 380 to 830 s each on 16 vCPUs (Intel Xeon)."]}